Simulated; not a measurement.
{"formula": "Cu2ZnGeTe4", "space_group": "I-4", "property": "point defect", "of": {"defect": "interstitial H"}, "method": {"name": "r²SCAN+rVV10 supercell at one k-point, searched from several starting structures in PBEsol, corrected for its size, and set against HSE06's band edges", "program": "VASP 6.6.1, with our DFT code for the band edges and the permittivity, and pydefect 0.10.1 for the correction", "known_error": "Hydrogen's levels were 0.07 eV from measured ones on average in eight semiconductors; formation energies were 0.5 eV off for Schottky and Frenkel pairs, nearly all in halides, and a like calculation of neutral oxygen vacancies was 0.8 eV off; those tests had no host whose gap r²SCAN closes."}, "notes": ["Charges from +1 to −1 were calculated, in a supercell of 48 atoms whose images lie 11.2 Å apart. There, at one mean-value k-point, away from Γ, VASP relaxed eleven defect structures with PBEsol, and then, with r²SCAN+rVV10, the best at each charge that the defect held. A relaxation stops, often at its first step in the second functional, once it is predicted to gain under 4 meV more in the first or 8 meV in the second, and that gain is counted. One that runs out of steps may have up to 50 meV left. The size correction (after Kumagai and Oba) uses a static permittivity of 14.5 to 14.8 by axis, from our DFT code's perturbation theory with r²SCAN. That functional gives this crystal a direct gap of only 0.22 eV, so the permittivity is a rough one, from a coarse k-mesh that avoids the points of high symmetry.", "H₂ is taken as no richer than at 1000 K and 1 bar, and all else is at 0 K.", "Only its likeliest places were calculated, so a lower one may have been missed. Only the nearest neighbours are listed, so longer bonds may be left out.", "The remaining notes are on the crystal's structure and ground state.", "r²SCAN+rVV10 puts Cu's and Ag's filled d levels too high, so such a compound's gap is typically 0.6 to 1.1 eV too narrow, and can close."], "caution": "Some of these results are doubtful; see the notes after them.", "values": {"host_band_gap_eV": 0.55, "stable_charges": [1, -1], "transition_levels": [{"charges": "+1/-1", "above_valence_band_eV": 0.32, "below_conduction_band_eV": 0.23}], "formation_energy_with_fermi_level_at_valence_band_top_eV": {"+1": 1.57, "-1": 2.21}, "formation_energy_with_fermi_level_in_mid_gap_eV": 1.84, "growth_for_these_energies": {"favours_the_defect": "most", "chemical_potentials_from_elements_at_0_K_eV": {"H": -0.71}, "in_equilibrium_with": ["H₂ gas at 1000 K and 1 bar"]}}, "structure": {"cell": {"a": 5.991, "c": 11.923}, "sites": [["Cu", "2a", 0, 0, 0], ["Cu", "2c", 0, 0.5, 0.25], ["Zn", "2b", 0, 0, 0.5], ["Ge", "2d", 0, 0.5, 0.75], ["Te", "8g", 0.239, 0.2491, 0.1236]], "relaxed_in": "r²SCAN+rVV10", "starting_structure": "a calculated one from the Materials Project"}, "ground_state": {"method": "r²SCAN+rVV10", "program": "our DFT code", "energy_above_hull_meV_per_atom": 11, "magnetic_order": "none"}, "notes_on_the_results": {"notes": ["Aligned by the mean electrostatic potential, HSE06's valence-band top lies 0.38 eV below r²SCAN+rVV10's, and its conduction-band bottom 0.12 eV above r²SCAN+rVV10's, whose gap is 0.05 eV with the supercell's settings. Since its bands meet or nearly do, r²SCAN+rVV10's edges needn't be the same states as HSE06's, so whatever rests on them is rough. Spin–orbit coupling is left out, and may narrow that gap by up to a few tenths of an eV. Unless it is said below, a deep level stays put while those edges move, so its depth changes by that edge's shift.", "The level (+1/−1) takes more than one electron at once (negative U), and there the charge 0 lies 0.21 eV higher by a hydrogen-like estimate.", "At a charge of +1, it has 1 Cu at 1.59 Å and 1 Te at 1.83 Å. At a charge of −1, it has 1 Ge at 1.58 Å, and one Ge atom has moved 0.8 Å towards it."]}, "run_times": {"this_property": ["Our DFT code, r²SCAN single point, 2 runs (8 atoms): 10 s (4×4×4 k-mesh) and 24 s (432 k-points) on 4 vCPUs (AMD EPYC).", "Our DFT code, r²SCAN single point with band energies (8 atoms, 200 k-points, bands at 162 k-points): 18 s on 16 vCPUs (AMD EPYC).", "Our DFT code, r²SCAN single point with band energies, 3 runs (8 atoms): from 11 s (5×5×5 k-mesh, bands at 4 k-points) to 15 s (200 k-points, bands at 3 k-points) on 4 vCPUs (AMD EPYC), summing to 41 s.", "Our DFT code, HSE06 single point with band energies, 2 runs (8 atoms, 75 k-points, bands at 3 k-points): 68 to 72 s each on 16 vCPUs (AMD EPYC).", "Our DFT code, HSE06 single point (8 atoms, 75 k-points): 43 s on 16 vCPUs (AMD EPYC).", "Our DFT code, r²SCAN DFPT permittivity and Born charges with their ground state (8 atoms, 4×4×4 k-mesh): 3.2 min on 16 vCPUs (AMD EPYC).", "Our DFT code, r²SCAN DFPT Γ-point phonons with their ground state (8 atoms, 4×4×4 k-mesh): 11 min on 16 vCPUs (AMD EPYC).", "pydefect, finite-size charge corrections, 11 runs: 2 to 3 s each on 4 vCPUs (AMD EPYC), summing to 23 s.", "Its runs, timed or not, include those on the perfect crystal, and any on an element, but not those behind its hull of competing phases."]}}